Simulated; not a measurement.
{"step": "CH2CCHCCH2* + O* → CH2CCHCCH* + OH*", "face": "Mo(111)", "about": "Part of a network of reactions for the thermal atomic layer deposition of Mo on itself. The slab was cut from the crystal at rev-vdW-DF2's lattice (a = 3.149 Å), and is 9.7 Å thick, with its lowest 50% of atoms held. In rev-vdW-DF2 its surface energy is 8% above that of the lowest face that was tried, (110). In rev-vdW-DF2's tests of this slab with Cl, CO and an adatom, a finer k-mesh than the energies' moved an energy of adsorption by up to 0.03 eV (1.5%), a wider cell (where the site was the same) by 0.010 eV (0.6%), and more held layers by 0.06 eV (3.7%), where the percentages are of those energies' mean size.", "method": "Plane-wave PAW DFT in our DFT code. rev-vdW-DF2 made the structures and vibrations, from starts that learned potentials proposed, and r²SCAN+rVV10, optB88-vdW and RPBE are single points on those structures. optB88-vdW is close kin to rev-vdW-DF2, so their agreement shows little, and RPBE has no dispersion, so it binds large fragments too weakly. A star marks what is adsorbed. Each fragment is alone in its cell on a clean face, where a film that grows is crowded and rough. Energies are electronic, with no zero-point energy unless they say so. The slab is Mo84, with its lowest 42 atoms held, in a cell of 1.20 nm² by 25 Å, with a dipole correction. Its k-mesh is 2×2 shifted for structures and 3×3 shifted for energies, which are extrapolated from a Gaussian smearing of 0.2 eV. Each energy had a search for lower electronic states. rev-vdW-DF2's also tested for a magnet, and the other methods have spin only where it found one. Wavenumbers are with the slab held still, so by the reduced mass the stretch of a bond to one of its atoms is too low, by up to about half where that atom is much the lighter. Reactants and products are each at their lowest found, and apart, from runs that aren't among those timed here. Atoms count as bonded within 1.22 times the sum of their covalent radii plus 0.1 Å, and hollows of different stacking aren't told apart.", "search": "The learned potential PET-MAD began 18 scans and 40 guesses with the bonds half made, and refined the lowest, which it also tried at 24 other places. Another learned potential climbed from 32 copies of the lowest tops. DFT tried 4 of the lowest paths, and a lower one may exist. Moves between sites and conformers are taken to be faster than the step. One calculator jumped between all these structures, which is the likely cause of any warning on its trajectory's energy.", "known_errors": ["Against 15 barriers of small molecules on Ru, Rh, Ir and NiAl, derived from measurements (three are those of functionals that match molecular beams, one of them RPBE), the mean absolute error was 0.41 eV (46% of the mean size) in rev-vdW-DF2, 0.50 (55%) in r²SCAN+rVV10, 0.35 (39%) in optB88-vdW and 0.16 (18%) in RPBE. On average rev-vdW-DF2 put the 7 from the gas 0.56 eV (77%) too low, the 5 splittings on the surface 0.29 eV (31%) too low and the 3 recombinations 0.28 eV (22%) too high. In rev-vdW-DF2, 29 differences between them of over 0.2 eV (0.87 on average) were 58% off, and 86% had the right sign. So rev-vdW-DF2 missed our pass mark (0.2 eV and 25%, with differences under 50% off and 85% right in sign). RPBE met it. Trends between faces are barely tested. No measured case had a halogen, a precursor or a large ligand, or was on Mo or a silicide.", "A random 162 steps were searched again on PET-MAD alone, about three times as hard and from another seed. In rev-vdW-DF2 its top was over 0.1 eV lower (about 14% of a typical barrier) in 24, and that much higher in 11. Only 10 of the lower ones were converged saddles that lead to the products, and those were at most 0.5 eV lower.", "As a test of the program alone, VASP made r²SCAN+rVV10 single points on the same structures for 1099 steps of smaller fragments without spin. Its barriers differed from our DFT code's by a mean 0.004 eV (0.6% of their mean size), and by at most 0.03."], "outcome": "The top is a saddle that was converged on DFT's forces, with a negative curvature along its mode. DFT relaxations from its two sides gave the structures before and after it. Those could stop at 0.05 eV/Å, so either may be a shelf and no true minimum.", "top_above_the_reactants_eV": {"rev-vdW-DF2": 1.17, "r²SCAN+rVV10": 1.18, "optB88-vdW": 1.29, "RPBE": 1.22, "range": "0.12 eV, 10% of their mean size (0.12 eV without RPBE)"}, "reaction_energy_eV": {"rev-vdW-DF2": 0.22, "r²SCAN+rVV10": 0.15, "optB88-vdW": 0.4, "RPBE": 0.28, "range": "0.25 eV, 95% of their mean size (0.25 eV without RPBE)", "signs": "agree"}, "rates": {"about": "By transition-state theory, at kT/h over the highest in free energy of the top and the two sides, with no tunnelling, diffusion or count of equivalent paths. Where two fragments meet, a constant is per site, and is to be multiplied by both coverages. The adsorbate's atoms vibrate harmonically on a rigid slab, with imaginary modes and those under 50 cm⁻¹ raised to that, which understates the entropy of what is loosely bound.", "°C": [200, 300, 400], "forward": {"rev-vdW-DF2_zero_point_change_to_the_top_eV": -0.17, "rev-vdW-DF2_prefactor_over_the_top_at_300_°C_per_s": "8.9e+12", "log10_rate_constant_per_s": {"rev-vdW-DF2": [2.2, 4.1, 5.5], "r²SCAN+rVV10": [2.0, 4.0, 5.4], "optB88-vdW": [0.9, 3.1, 4.6], "RPBE": [1.7, 3.7, 5.1], "range": [1.3, 1.0, 0.9], "range_without_RPBE": [1.3, 1.0, 0.9]}}, "backward": {"rev-vdW-DF2_zero_point_change_to_the_top_eV": -0.12, "rev-vdW-DF2_prefactor_over_the_top_at_300_°C_per_s": "1.1e+13", "log10_rate_constant_per_s": {"rev-vdW-DF2": [4.1, 5.7, 6.9], "r²SCAN+rVV10": [3.3, 5.1, 6.3], "optB88-vdW": [4.8, 6.3, 7.3], "RPBE": [4.3, 5.9, 7.0], "range": [1.5, 1.2, 1.0], "range_without_RPBE": [1.5, 1.2, 1.0]}}}, "in_rev-vdW-DF2": {"apart": {"CH2CCHCCH2*": "C to 1 Mo (×2); C to 3 Mo (×2); C to 2 Mo", "O*": "O to 4 Mo", "CH2CCHCCH*": "C to 4 Mo (×2); H to 1 Mo; C to 1 Mo; C to 2 Mo (×2)", "OH*": "O to 2 Mo"}, "along_the_path": {"before": {"eV_against_the_top_on_the_structures_mesh": -0.97, "parting_C8–H10_Å": 1.12, "forming_H10–O11_Å": 2.32, "bonded": "C to 2 Mo (×2); C to 3 Mo (×2); C to 1 Mo; O to 3 Mo"}, "top": {"eV_against_the_top_on_the_structures_mesh": 0.0, "parting_C8–H10_Å": 1.52, "forming_H10–O11_Å": 1.3, "bonded": "C to 2 Mo (×2); C to 3 Mo; C to 1 Mo; C to 4 Mo; H to 1 Mo; O to 3 Mo"}, "after": {"eV_against_the_top_on_the_structures_mesh": -0.93, "parting_C8–H10_Å": 3.41, "forming_H10–O11_Å": 0.98, "bonded": "C to 2 Mo (×3); C to 1 Mo; C to 4 Mo; O to 2 Mo"}}, "at_the_top": {"bonds_to_the_slab_Å": {"C1–Mo(s)": [2.35, 2.58], "C4–Mo(s)": [2.2, 2.26, 2.62], "C5–Mo(s)": [2.26], "C7–Mo(s)": [2.25, 2.27, 2.45, 2.65], "C8–Mo(s)": [2.19, 2.21], "H10–Mo(s)": [1.91], "O11–Mo(s)": [2.09, 2.25, 2.32]}, "own_bonds_Å": {"C1–C4": 1.47, "C4–C5": 1.45, "C5–C7": 1.46, "C7–C8": 1.46}, "bader_charge_e": -2.75, "bader_charges_e": {"C1": -0.33, "C4": -0.47, "C5": -0.17, "C7": -0.53, "C8": -0.59, "O11": -1.11}, "work_function_eV": {"clean": 4.27, "with_it": 4.03}, "d_band_centre_of_the_bonded_atoms_when_clean_eV": -0.15, "largest_move_of_a_slab_atom_Å": 0.27, "wavenumbers_cm-1": "1507i 142 165 173 224 286 298 325 338 374 401 433 490 512 567 618 688 736 837 864 896 949 998 1052 1155 1186 1277 1381 1637 2862 2940 2962 2980", "structure_Å": "C1 0.00 0.00 1.61; H2 -0.32 1.00 1.95; H3 -0.43 -0.81 2.22; C4 1.42 -0.12 1.22; C5 2.28 -1.19 1.68; H6 2.19 -1.54 2.72; C7 3.44 -1.63 0.92; C8 4.44 -2.62 1.34; H9 4.35 -3.04 2.35; H10 5.96 -2.60 1.29; O11 7.20 -2.35 1.02; Mo(s) 0.36 -0.13 -0.71; Mo(s) -2.04 0.41 0.07; Mo(s) 1.30 -2.49 0.11; Mo(s) 2.14 1.68 0.06; Mo(s) 3.00 -0.65 -1.50; Mo(s) 3.80 -3.15 -0.70; Mo(s) 5.52 -1.17 0.11; Mo(s) 8.06 -1.50 -0.68; Mo(s) 8.59 -3.95 0.07"}}, "run_times": ["a search for a fragment's poses with the learned potential PET-MAD (94 atoms): 558 s on 16 vCPUs (AMD EPYC).", "a search for a step's saddles with the learned potential PET-MAD (95 atoms): 1,370 s on 16 vCPUs (Intel Xeon).", "rev-vdW-DF2 search for a saddle and its ends in our DFT code, with the learned potential PET-MAD choosing the steps, 2 runs (95 atoms): 602 to 1,370 s each on 16 vCPUs (AMD EPYC).", "rev-vdW-DF2 relaxation of a slab in our DFT code (84 atoms): 71 s on 16 vCPUs (Intel Xeon).", "rev-vdW-DF2 single point on a slab in our DFT code, with a search for lower electronic states, 3 runs (84 to 95 atoms): 55 to 929 s each on 16 vCPUs (AMD EPYC, Intel Xeon).", "r²SCAN+rVV10 single point on a slab in our DFT code, with a search for lower electronic states, 2 runs (84 to 95 atoms): 183 to 796 s each on 16 vCPUs (AMD EPYC, Intel Xeon).", "optB88-vdW single point on a slab in our DFT code, with a search for lower electronic states, 2 runs (84 to 95 atoms): 79 to 81 s each on 16 vCPUs (AMD EPYC, Intel Xeon).", "RPBE single point on a slab in our DFT code, with a search for lower electronic states, 2 runs (84 to 95 atoms): 107 to 168 s each on 16 vCPUs (Intel Xeon).", "searches for saddles and their ends with a learned potential, and not DFT (95 atoms): 21 s on one shared H100.", "rev-vdW-DF2 force constants of an adsorbate by finite differences in our DFT code, 2 runs (95 atoms): 967 to 1,379 s each on 16 vCPUs (AMD EPYC, Intel Xeon)."]}